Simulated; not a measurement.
{"formula": "Sr5Ca3Mn7TiO24", "space_group": "Cm", "property": "relaxed structure and formation energy", "method": {"name": "r²SCAN+U (U = 1.7 eV on Mn and 1.4 eV on Ti)", "program": "dft", "known_error": "On oxides and halides with a U in our tests, it missed measured formation enthalpies by 0.03 eV per atom and volumes by 1% on average. Its competing phases and elements may have used any of our builds. Put on one zero, their energies agreed within 0.13 meV per atom in nine of ten, but about one magnetic run in fifty ended in another state."}, "notes": ["A learned potential took the relaxation's first steps, and DFT finished it. No distortion of lower symmetry was looked for, except any that an order of spins or orbitals brings, so the crystal may be unstable against one.", "The hull is built from a list of measured and predicted phases of these elements, in the same method. Most of those were relaxed by a learned potential and then loosely by DFT, which in a few left the potential's cell as it was.", "The energies of the metals with a U, and of O₂, F₂ and Cl₂, each have a shift that is fitted to measured formation enthalpies.", "A label such as Sr1 counts that element's sites, in the structure's order.", "The formation energy is relative to fcc Sr (ferromagnetic in r²SCAN, unlike the real metal; the moments lower that metal by about 8 meV per Sr atom), fcc Ca, Mn's fitted energy, Ti's fitted energy and O₂'s fitted energy.", "In our tests on oxides, the gap in r²SCAN with a U missed measured ones by 0.5 eV on average, and was about as often too wide as too narrow.", "r²SCAN+U can choose the wrong magnetic order, or give one to a crystal that really has none."], "caution": "Some of these results are doubtful; see the notes after them.", "structure": {"cell": {"a": 10.766, "b": 10.693, "c": 7.545, "beta": 90.01}, "sites": [["Sr", "2a", 0, 0, 0], ["Sr", "2a", 0.0001, 0, 0.4978], ["Sr", "2a", 0.5023, 0, 0.4974], ["Sr", "4b", 0.249, 0.2519, 0.4974], ["Ca", "2a", 0.5002, 0, 1.0001], ["Ca", "4b", 0.2512, 0.2521, 1.0003], ["Mn", "2a", 0.2508, 0, 0.246], ["Mn", "2a", 0.7488, 0, 0.2455], ["Mn", "2a", 0.7488, 0, 0.7517], ["Mn", "4b", 0.5007, 0.249, 0.2455], ["Mn", "4b", 0.5008, 0.2491, 0.7519], ["Ti", "2a", 0.251, 0, 0.7525], ["O", "2a", 0.2307, 0, 0.0027], ["O", "2a", 0.2701, 0, 0.494], ["O", "2a", 0.7226, 0, 0.9986], ["O", "2a", 0.769, 0, 0.4981], ["O", "4b", 0.0295, 0.2511, 0.9988], ["O", "4b", 0.1233, 0.127, 0.7314], ["O", "4b", 0.1244, 0.3756, 0.2666], ["O", "4b", 0.1253, 0.1253, 0.268], ["O", "4b", 0.1245, 0.3756, 0.7294], ["O", "4b", 0.3718, 0.3723, 0.2211], ["O", "4b", 0.3718, 0.3724, 0.7763], ["O", "4b", 0.3761, 0.125, 0.214], ["O", "4b", 0.3781, 0.1268, 0.7778], ["O", "4b", 0.4802, 0.2489, 0.4976]], "relaxed_in": "r²SCAN+U (U = 1.7 eV on Mn and 1.4 eV on Ti)", "before_relaxation": {"source": "a calculated one from the Alexandria database", "space_group": "Cm", "cell": {"a": 10.99, "b": 10.885, "c": 7.69, "beta": 90.03}, "sites": [["Sr", "2a", 0, 0, 0], ["Sr", "2a", 0.0014, 0, 0.4979], ["Sr", "2a", 0.4981, 0, 0.4979], ["Sr", "4b", 0.2463, 0.2516, 0.4971], ["Ca", "2a", 0.4941, 0, 0.9984], ["Ca", "4b", 0.2512, 0.2512, 0.9983], ["Mn", "2a", 0.2493, 0, 0.2454], ["Mn", "2a", 0.7465, 0, 0.2443], ["Mn", "2a", 0.7468, 0, 0.7512], ["Mn", "4b", 0.4987, 0.2489, 0.2448], ["Mn", "4b", 0.4989, 0.2491, 0.7515], ["Ti", "2a", 0.2489, 0, 0.7522], ["O", "2a", 0.2275, 0, 0.0002], ["O", "2a", 0.2693, 0, 0.4941], ["O", "2a", 0.7095, 0, 0.9978], ["O", "2a", 0.7771, 0, 0.4979], ["O", "4b", 0.0353, 0.2573, 0.9979], ["O", "4b", 0.122, 0.1262, 0.7299], ["O", "4b", 0.1217, 0.3759, 0.2803], ["O", "4b", 0.1227, 0.1247, 0.2719], ["O", "4b", 0.1225, 0.3754, 0.7148], ["O", "4b", 0.3689, 0.3713, 0.208], ["O", "4b", 0.3697, 0.3714, 0.7888], ["O", "4b", 0.3739, 0.1246, 0.2064], ["O", "4b", 0.3758, 0.1257, 0.778], ["O", "4b", 0.4715, 0.2535, 0.4972]]}}, "values": {"formation_energy_eV_per_atom": -2.629, "energy_above_hull_meV_per_atom": 38, "band_gap_eV": 0.98, "density_g_per_cm3": 5.26, "volume_Å3_per_atom": 10.86, "magnetic_order": "ferrimagnetic", "kind_of_order_is_decided_in_this_method": false, "net_moment_μB_per_formula_unit": 3.0, "dimensions_of_bonding": 3, "is_polar": true, "nearest_neighbours_Å": {"Mn–O": 1.85, "Ti–O": 1.9, "Ca–O": 2.39, "Sr–O": 2.48}, "neighbours": {"Sr1, Sr2, Sr3 and Sr4": "12 O at 2.48 to 2.99 Å [SrO₁₂ cuboctahedron]", "Ca1 and Ca2": "12 O at 2.39 to 3.00 Å [CaO₁₂ cuboctahedron]", "Mn1, Mn2, Mn3, Mn4 and Mn5": "6 O at 1.85 to 1.93 Å [MnO₆ octahedron]", "Ti": "6 O (1 at 1.90, 4 at 1.94 and 1 at 1.96 Å) [TiO₆ octahedron]", "O1": "1 Mn at 1.85 Å, 1 Ti at 1.90 Å (Mn–O–Ti 167°), 1 Sr at 2.48 Å and 3 Ca (2 at 2.70 and 1 at 2.90 Å)", "O2": "1 Mn at 1.88 Å, 1 Ti at 1.96 Å (Mn–O–Ti 168°) and 4 Sr (1 at 2.50, 2 at 2.70 and 1 at 2.91 Å)", "O3": "2 Mn at 1.88 Å (163° apart), 3 Ca (1 at 2.39 and 2 at 2.67 Å) and 1 Sr at 2.99 Å", "O4 and O14": "2 Mn at 1.91 to 1.93 Å (167° apart) and 4 Sr at 2.49 to 2.89 Å", "O5": "2 Mn at 1.89 Å (161° apart), 3 Ca (1 at 2.39, 1 at 2.68 and 1 at 3.00 Å) and 1 Sr at 2.70 Å", "O6": "1 Mn at 1.88 Å, 1 Ti at 1.94 Å (Mn–O–Ti 171°), 3 Sr (2 at 2.59 and 1 at 2.78 Å) and 1 Ca at 2.79 Å", "O7 and O9": "2 Mn at 1.89 Å (170° apart), 2 Sr at 2.56 to 2.57 Å and 2 Ca at 2.76 to 2.79 Å", "O8 and O11": "2 Mn at 1.91 to 1.92 Å (169 to 170° apart), 3 Sr at 2.57 to 2.86 Å and 1 Ca at 2.49 to 2.79 Å", "O10": "2 Mn at 1.91 and 1.92 Å (169° apart), 1 Ca at 2.47 Å and 3 Sr (1 at 2.56, 1 at 2.78 and 1 at 2.85 Å)", "O12": "2 Mn at 1.90 and 1.91 Å (166° apart), 2 Ca at 2.49 and 2.50 Å and 2 Sr at 2.86 and 2.88 Å", "O13": "1 Mn at 1.87 Å, 1 Ti at 1.94 Å (Mn–O–Ti 168°), 2 Ca at 2.52 and 2.55 Å and 2 Sr at 2.85 and 2.86 Å"}, "shortest_distances_of_other_pairs_Å": {"Ca–Mn": 3.23, "Sr–Mn": 3.26, "Ca–Ti": 3.27, "Sr–Ti": 3.29, "Mn–Ti": 3.72, "Mn–Mn": 3.72, "Sr–Ca": 3.75, "Sr–Sr": 3.75, "Ca–Ca": 3.79}, "lowest_mixture_of_other_formulas": [{"formula": "SrMnO3", "space_group": "C222_1", "share_of_atoms": 0.375, "formation_energy_eV_per_atom": -2.551, "structure_is_from": "the Materials Project"}, {"formula": "Sr2MnTiO6", "space_group": "Fm-3m", "share_of_atoms": 0.25, "formation_energy_eV_per_atom": -3.01, "structure_is_from": "the Materials Project"}, {"formula": "Ca2Mn3O8", "space_group": "C2/m", "share_of_atoms": 0.244, "formation_energy_eV_per_atom": -2.432, "structure_is_from": "the Materials Project"}, {"formula": "Ca2MnO4", "space_group": "I4_1/acd", "share_of_atoms": 0.131, "formation_energy_eV_per_atom": -2.784, "structure_is_from": "the Materials Project"}], "energy_above_that_mixture_meV_per_atom": 38}, "notes_on_the_results": {"notes": ["Through its 12 O, each Sr shares faces with 2 to 6 Sr, 0 to 4 Ca, 7 Mn and 1 Ti, and corners with 4 to 8 Sr and 4 to 8 Ca. Through its 12 O, Ca1 shares faces with 2 Sr, 4 Ca, 7 Mn and 1 Ti, and corners with 12 Sr. Through its 12 O, Ca2 shares faces with 4 Sr, 2 Ca, 7 Mn and 1 Ti, and corners with 8 Sr and 4 Ca. Through their 6 O, Mn1 and Mn5 each share faces with 5 Sr and 3 Ca, and corners with 4 Mn (Mn–O–Mn 161 to 170°) and 2 Ti. Through their 6 O, Mn2 to Mn4 each share faces with 5 Sr and 3 Ca, and corners with 6 Mn (Mn–O–Mn 161 to 170°). Through its 6 O, Ti shares faces with 5 Sr and 3 Ca, and corners with 6 Mn.", "No other structure of this formula was found to lie lower.", "The magnetic order is undecided, since the lowest states are too close to rank with confidence.", "In rougher runs, whose k-points may differ, another magnetic order lies only 1.9 meV per Mn above the one that is given, and has a gap in r²SCAN+U that is about 0.3 eV narrower.", "Occupations of the d shells' natural orbitals, out of 1 for each spin, with U = 1.7 eV on Mn and 1.4 eV on Ti: Mn1, majority 0.99 × 3, 0.46, 0.45 and minority 0.33, 0.30, 0.16 × 3; Mn2, majority 0.99 × 3, 0.46 × 2 and minority 0.31 × 2, 0.17, 0.16 × 2; Mn3, majority 0.99 × 3, 0.46 × 2 and minority 0.31 × 2, 0.17, 0.16 × 2; Mn4, majority 0.99 × 3, 0.46 × 2 and minority 0.31 × 2, 0.16 × 3. Other sites are left out.", "Whether the band gap is direct is left open, since the calculated cell is nearly 4 copies of a smaller one, whose bands it folds together."]}, "run_times": {"relaxation_and_ground_state": ["The learned potential PET-OMat, first guess at the structure, which DFT may not use (40 atoms): 12 s on 4 vCPUs (Intel Xeon).", "r²SCAN+U single point, 71 runs: from 21 s (40 atoms, 48 k-points, spin-polarised, light settings) to 1.9 min (40 atoms, 128 k-points, spin-polarised) on 16 vCPUs (AMD EPYC), summing to 61 min.", "r²SCAN+U search for the lowest filling of the orbitals (40 atoms, 8 k-points, spin-polarised, light settings): 3.6 min on 4 vCPUs (AMD EPYC).", "r²SCAN+U relaxation, 3 runs (spin-polarised): from 65 s (40 atoms, 48 k-points, 6 steps) to 2.7 min (80 atoms, 24 k-points, 6 steps) on 16 vCPUs (AMD EPYC), summing to 5.1 min.", "r²SCAN+U single point with band energies, 2 runs (40 atoms, 96 k-points, spin-polarised): 2.4 min (bands at 43 k-points) and 2.9 min (bands at 106 k-points) on 16 vCPUs (AMD EPYC).", "Together these used 19 vCPU-hours."]}}